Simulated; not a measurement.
{"formula": "CaZnGe2O6", "space_group": "C2/c", "property": "point defect", "of": {"defect": "O vacancy", "site": ["O", "8f", 0.1372, 0.2631, 0.6564]}, "method": {"name": "r²SCAN supercell at one k-point, searched from several starting structures in PBEsol, corrected for its size, and set against HSE06's band edges", "program": "VASP 6.6.1, with our DFT code for the band edges and the permittivity, and pydefect 0.10.1 for the correction", "known_error": "Seven anion vacancies' levels were 0.6 eV from measured ones on average; formation energies were 0.5 eV off for Schottky and Frenkel pairs, nearly all in halides, and a like calculation of neutral oxygen vacancies was 0.8 eV off."}, "notes": ["The remaining notes are on the crystal's structure and ground state.", "The gap in r²SCAN is typically 20 to 30% too narrow, by our tests."], "caution": "Some of these results are doubtful; see the notes after them.", "values": {"host_band_gap_eV": 4.5, "stable_charges": [2, 0], "further_charges_may_be_stable": true, "transition_levels": [{"charges": "+2/0", "above_valence_band_eV": 2.4, "below_conduction_band_eV": 2.1}], "formation_energy_with_fermi_level_at_valence_band_top_eV": {"+2": -4.31, "+1": -1.28, "0": 0.5}, "formation_energy_with_fermi_level_in_mid_gap_eV": 0.2, "growth_for_these_energies": {"favours_the_defect": "most", "chemical_potentials_from_elements_at_0_K_eV": {"O": -2.8}, "in_equilibrium_with": ["the phases into which the crystal would decompose, in its place", "elemental Ge", "solid CaGe₂O₅ from the Materials Project", "solid CaGeO₃ from the Materials Project"]}, "opposite_growth": {"chemical_potentials_from_elements_at_0_K_eV": {"O": -1.1}, "in_equilibrium_with": ["the phases into which the crystal would decompose, in its place", "O₂ gas at 1000 K and 1 bar"], "adds_to_formation_energy_eV": 1.7}}, "structure": {"cell": {"a": 10.173, "b": 8.958, "c": 5.434, "beta": 105.26}, "sites": [["Ca", "4e", 0, 0.1956, 0.25], ["Zn", "4e", 0, 0.5916, 0.25], ["Ge", "8f", 0.2157, 0.0986, 0.7732], ["O", "8f", 0.1085, 0.4076, 0.1343], ["O", "8f", 0.1372, 0.2631, 0.6564], ["O", "8f", 0.1413, 0.0294, 0.0153]], "relaxed_in": "r²SCAN", "starting_structure": "a measured one from the Crystallography Open Database"}, "ground_state": {"method": "r²SCAN", "program": "our DFT code", "energy_above_hull_meV_per_atom": 10, "magnetic_order": "none"}, "notes_on_the_results": {"notes": ["Charges from +2 to 0 were calculated, in a supercell of 80 atoms whose images lie 10.2 Å apart. There, at one mean-value k-point, away from Γ, VASP relaxed ten defect structures with PBEsol, and then, with r²SCAN, the best at each charge that the defect held. A relaxation stops, often at its first step in the second functional, once it is predicted to gain under 4 meV more in the first or 8 meV in the second, and that gain is counted. One that runs out of steps may have up to 50 meV left. The size correction (after Kumagai and Oba) uses a static permittivity of 9.9 to 10.4 by axis. Of three sites it is on the one that is lowest at a charge of +2, by 0.91 and 2.19 eV in PBEsol. Its other charges were started only there, and on another site its levels may differ.", "Aligned by the mean electrostatic potential, HSE06's valence-band top lies 0.88 eV below r²SCAN's, and its conduction-band bottom 0.34 eV above r²SCAN's, whose gap is 3.28 eV with the supercell's settings. Unless it is said below, a deep level stays put while those edges move, so its depth changes by that edge's shift.", "The level (+2/0) takes more than one electron at once (negative U), and there the charge +1 lies 0.63 eV higher.", "At a charge of +2, one Ge atom nearby moves 1.2 Å away from the site, and then has 4 O at 1.72 to 1.85 Å. At a charge of 0, its nearest Ge (at first 1.72 Å away) moves about 0.3 Å inwards, and its nearest Zn (at first 2.07 Å away) moves about 0.2 Å outwards.", "These energies put the crystal 10 meV per atom above its competing phases of other formulas, which is within the functional's error, so it is taken as level with them, which narrows the chemical potentials' range or fixes them.", "No run was made at a negative charge, since the search stops where PBEsol shows no level of the defect's own for more electrons, so such a state isn't ruled out.", "O₂ is taken as no richer than at 1000 K and 1 bar, and all else is at 0 K. With the Fermi level less than 2.15 eV above the valence-band top its energy is below zero, so it would form until it had pushed the Fermi level back.", "Only the nearest neighbours are listed, so longer bonds may be left out. HSE06 often makes so wide a gap too narrow, by a few tenths of an eV or, in the widest, by over 2 eV, so levels may lie further from one edge or both than is given, and one just inside the true gap may be missed. The edges' error also passes into the formation energies of charged states, and of those with a shallow or localised carrier."]}, "run_times": {"this_property": ["Our DFT code, r²SCAN single point (20 atoms, 45 k-points): 20 s on 4 vCPUs (Intel Xeon Platinum 8488C).", "Our DFT code, HSE06 single point with band energies (20 atoms, 30 k-points, bands at 1 k-point): 74 s on 16 vCPUs (Intel Xeon).", "Our DFT code, r²SCAN single point with band energies (20 atoms, 90 k-points, bands at 4 k-points): 11 s on 4 vCPUs (AMD EPYC).", "Our DFT code, r²SCAN DFPT Γ-point phonons, permittivity and Born charges with their ground state (20 atoms, 45 k-points, further k-points of its own for the field's response): 44 s on 16 vCPUs (AMD EPYC).", "pydefect, finite-size charge corrections, 8 runs: 2 s each on 4 vCPUs, summing to 16 s.", "Its runs, timed or not, include those on the perfect crystal, and any on an element, but not those behind its hull of competing phases."]}}